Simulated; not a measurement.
{"formula": "CoRh2Se4", "space_group": "C2/m", "property": "surface energy and work function", "of": {"face": "(0 0 1)", "terminations": ["half a plane of Rh, with Se at 1.07 Å beneath it as cut", "half a plane of Rh, with Se at 1.28 Å beneath it as cut"]}, "method": {"name": "r²SCAN on a slab", "program": "dft", "known_error": "In our r²SCAN tests on four faces of Fe and Ni, work functions were 0.25 to 1.0 eV too low, and Fe's mean surface energy matched measurement; other magnets' are untested."}, "notes": ["The slab was started in the crystal's magnetic order, and no other was tried at the face.", "The surface stress is rough: in our test on one face of a metal, it went from 0.8 to 1.9 N/m with the mesh and the thickness.", "The moments are sizes, for each element's outermost atoms, however deep those lie. Each is within a sphere whose radius is about 0.4 of its atom's shortest bond, so a change in that bond at the face changes the value by that alone.", "The cut leaves half of one plane on each side, and a face that ends in a whole plane can have very different values.", "The cut breaks 12.8 Rh–Se (2.47 to 2.56 Å), 4.3 Co–Se (2.54 Å) and 2.1 Co–Rh (2.75 Å) bonds per nm², for the two new faces together.", "The slab's two sides differ, so its energy and stress are their means, and any pair of numbers is in the order of the terminations.", "The slab is bare and stoichiometric. A learned potential (PET-OMat) chose its cut and starting positions, from which r²SCAN relaxed it, with its middle held. A reconstruction may have been missed, and no other thickness was tried.", "The remaining notes are on the crystal's structure and ground state.", "A real form can lie above another if it is made at high pressure or temperature. DFT can also misrank two forms, as r²SCAN puts rutile above anatase, and hcp Co above bcc.", "A non-collinear magnetic order, of which none was calculated, may be lower.", "r²SCAN can give a metal moments that are too large, or that the real one lacks, and can choose the wrong order."], "caution": "Some of these results are doubtful; see the notes after them.", "structure": {"cell": {"a": 12.608, "b": 3.728, "c": 6.479, "beta": 121.24}, "sites": [["Co", "2a", 0, 0, 0], ["Rh", "4i", 0.2553, 0, 0.265], ["Se", "4i", 0.1294, 0, 0.4578], ["Se", "4i", 0.3689, 0, 0.034]], "relaxed_in": "r²SCAN", "starting_structure": "a calculated one from the Materials Project", "slab": {"atoms": 28, "thickness_A": 11.1, "surface_cell": {"a": 6.58, "b": 7.46, "gamma": 73.4}}}, "values": {"mean_surface_energy_J_per_m2": 0.94, "work_function_eV": [5.22, 5.29], "mean_tensile_surface_stress_averaged_over_directions_N_per_m": 1.3, "outer_atoms_move_out_from_slab_middle_A": [{"Rh": -1.99}, {"Rh": -1.09}], "moment_within_spheres_of_topmost_atoms_μB": [{"Co": 2.13}, {"Co": 1.84}], "their_moment_within_spheres_in_the_crystal_μB": [{"Co": 2.19}, {"Co": 2.19}]}, "ground_state": {"method": "r²SCAN", "program": "dft", "energy_above_hull_meV_per_atom": 34, "magnetic_order": "antiferromagnetic"}, "notes_on_the_results": {"notes": ["Relaxing forms new Se–Se bonds of 2.41 Å.", "It moves Rh atoms by up to 2.1 Å, so the values are of a face that has rearranged, and may no longer end as it was cut.", "Another cut of this face gives 0.98 J/m², as the mean of its two sides.", "The remaining notes are on the crystal's structure and ground state.", "The crystal lies 34 meV per atom above another structure of this formula, one from our own calculations in space group Fd-3m.", "The ground state's bands, in r²SCAN, touch or overlap only slightly, and that functional can close a real gap."]}, "run_times": {"this_property": ["The learned potential PET-OMat, first guess at the structure, which DFT may not use (14 atoms): 12 s on 4 vCPUs (AMD EPYC).", "The learned potential PET-OMat, screening and relaxations of candidate slabs, 3 runs (at most 96 atoms): from 61 s (1 face) to 5.9 min (16 faces) on 16 vCPUs, summing to 8.1 min.", "r²SCAN relaxation in a fixed cell, 5 runs (28 atoms, spin-polarised, cell with vacuum): from 62 s (30 k-points, 7 steps) to 6.5 min (30 k-points, 15 steps) on 16 vCPUs (AMD EPYC), summing to 13 min.", "r²SCAN single point, 8 runs (spin-polarised): from 78 s (14 atoms, 832 k-points) to 3.1 min (28 atoms, 72 k-points, cell with vacuum) on 16 vCPUs (AMD EPYC), summing to 16 min.", "r²SCAN single point with band energies (28 atoms, 64 k-points, bands at 20 k-points, spin-polarised, cell with vacuum): 3.5 min on 16 vCPUs (AMD EPYC).", "Together these used 11 vCPU-hours.", "These runs were for 5 cuts of its faces together."]}}